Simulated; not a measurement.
{"material": "amorphous B₀.₈Mg₀.₂O₁.₄ on InAs", "family": "amorphous insulators on silicon, germanium and other cubic channels", "design": {"channel": "InAs", "host": "B", "guest": "Mg", "share": 0.2, "nitrogen": 0}, "what": "one cell of amorphous B₀.₈Mg₀.₂O₁.₄", "formula": "Mg11B44O77", "method": "Quenched from the melt with the learned potential PET-MAD, which also gave the vibrations, and relaxed with its cell in r²SCAN (our DFT code). The gap with vibrations is from one snapshot, so its difference from the gap at rest is noisy. A gap is at Γ. It passes over one filled level for every 20 anions, and up to as many empty ones that are spread over fewer than ten atoms. The optical permittivity is from r²SCAN in VASP.", "check_against_measurements": {"summary": "This method failed its check, against internal photoemission from one group on 12 channels and photoemission from seven groups on silicon. Between channels, a change in the insulator's conduction edge over the channel's valence edge was 0.68 eV off (root mean square), where 0.5 was allowed and predicting no change gives 0.70. A change of insulator was 0.69 eV off for electrons, against 0.64, and 0.87 for holes, against 0.92. Without silica, both were about twice as far off as predicting no change. Against internal photoemission, the conduction edges of insulators other than silica lay 0.5 eV too low on silicon, on average, and 0.5 eV too high on germanium. Barriers for holes were 0.7 eV too high on average, and Al₂O₃'s and HfO₂'s on silicon 0.9 to 2.3 eV too high. Nine of the alloy channels weren't compared, SiGe among them. The channel's gap, which the barrier for electrons subtracts, is unchecked, as are the density, the permittivity and the bonds.", "properties": {}}, "caveats": ["By our own rule, a cell is partly crystallised if its cations' strongest Bragg peak is over half a perfect crystal's. Glassy ones have 0.15 to 0.4 of it, and some lie between.", "The hybrid's gaps of these glasses can miss those of real films by about 2 eV either way. Silica's is 9.9 eV against a measured 8.9 (Afanas'ev and Stesmans, 2000)."], "quench_ps": 14.4, "partly_crystallised": false, "density_g_cm3": 1.779, "optical_permittivity_zz": 2.043, "gap_ev": {"r2scan": 5.468, "hse06": 6.51, "dielectric_dependent_pbe0": 9.599, "dielectric_dependent_pbe0_with_vibrations": 9.38}, "cations": {"B": {"anions_around": 3.0, "median_bond_angstrom": 1.369}, "Mg": {"anions_around": 4.818, "median_bond_angstrom": 2.021}}, "largest_force_left_ev_angstrom": 0.054, "structure_from_learned_potential": {"lattice_angstrom": [[12.33, 0.0, 0.0], [0.0, 12.33, 0.0], [0.0, 0.0, 12.33]], "sites_fractional": [["B", 0.0785, 0.3092, 0.0271], ["B", 0.0853, 0.2779, 0.7574], ["O", 0.2087, 0.4759, 0.2844], ["O", 0.6368, 0.4691, 0.307], ["O", 0.8291, 0.8588, 0.1239], ["O", 0.659, 0.5393, 0.927], ["Mg", 0.1957, 0.9083, 0.6368], ["B", 0.7313, 0.5582, 0.7162], ["B", 0.6949, 0.4349, 0.9234], ["O", 0.3423, 0.5579, 0.3926], ["O", 0.5364, 0.6013, 0.1235], ["B", 0.4439, 0.002, 0.8368], ["O", 0.6381, 0.9494, 0.0887], ["Mg", 0.0183, 0.8252, 0.4993], ["O", 0.1456, 0.0094, 0.8679], ["O", 0.4555, 0.9317, 0.1613], ["B", 0.6191, 0.4875, 0.4134], ["O", 0.0341, 0.8772, 0.6474], ["B", 0.5498, 0.8917, 0.1057], ["O", 0.5593, 0.782, 0.075], ["O", 0.7646, 0.4571, 0.6724], ["O", 0.4698, 0.8948, 0.8338], ["O", 0.636, 0.5913, 0.6746], ["B", 0.6403, 0.9389, 0.3826], ["O", 0.2493, 0.9071, 0.0722], ["O", 0.1936, 0.7247, 0.0802], ["O", 0.992, 0.672, 0.5169], ["Mg", 0.7615, 0.9972, 0.1832], ["B", 0.2483, 0.3713, 0.2599], ["O", 0.1669, 0.2995, 0.2324], ["O", 0.9779, 0.3269, 0.0681], ["Mg", 0.284, 0.4934, 0.5357], ["B", 0.5957, 0.2391, 0.5699], ["O", 0.7897, 0.6088, 0.7949], ["O", 0.0145, 0.8496, 0.1754], ["B", 0.0827, 0.922, 0.8873], ["Mg", 0.7201, 0.8021, 0.0249], ["B", 0.5164, 0.8462, 0.7461], ["B", 0.146, 0.079, 0.776], ["Mg", 0.4309, 0.2191, 0.2224], ["O", 0.8072, 0.4464, 0.9056], ["O", 0.4696, 0.7036, 0.3803], ["B", 0.5893, 0.6912, 0.6617], ["B", 0.5586, 0.8471, 0.5524], ["O", 0.4504, 0.8498, 0.5065], ["B", 0.7659, 0.1455, 0.7477], ["B", 0.3367, 0.4852, 0.9907], ["B", 0.2051, 0.3762, 0.8808], ["O", 0.5554, 0.8991, 0.3178], ["B", 0.0609, 0.597, 0.5214], ["O", 0.2908, 0.6409, 0.2241], ["Mg", 0.6561, 0.158, 0.3306], ["O", 0.3822, 0.7135, 0.0773], ["O", 0.4191, 0.0468, 0.9359], ["B", 0.2789, 0.5582, 0.2955], ["O", 0.1425, 0.2246, 0.0599], ["O", 0.8537, 0.8474, 0.7106], ["O", 0.1329, 0.5258, 0.526], ["O", 0.6348, 0.3451, 0.9217], ["O", 0.7272, 0.8408, 0.8715], ["O", 0.7698, 0.1588, 0.2039], ["B", 0.5027, 0.9797, 0.2589], ["O", 0.1825, 0.8563, 0.4867], ["B", 0.7649, 0.2335, 0.1247], ["B", 0.9193, 0.8, 0.1457], ["Mg", 0.8676, 0.3713, 0.776], ["B", 0.8929, 0.3918, 0.098], ["B", 0.1927, 0.216, 0.1624], ["O", 0.9815, 0.879, 0.363], ["O", 0.6276, 0.3358, 0.6139], ["Mg", 0.617, 0.043, 0.5975], ["B", 0.4882, 0.6942, 0.0907], ["O", 0.1074, 0.8397, 0.9551], ["O", 0.5652, 0.1711, 0.9153], ["O", 0.7162, 0.0011, 0.3382], ["O", 0.009, 0.3434, 0.7281], ["O", 0.1131, 0.3719, 0.9404], ["O", 0.5638, 0.4113, 0.1381], ["B", 0.312, 0.7039, 0.6578], ["O", 0.0839, 0.1725, 0.7872], ["O", 0.8001, 0.2313, 0.7886], ["O", 0.4494, 0.1659, 0.0747], ["Mg", 0.3275, 0.0429, 0.0765], ["B", 0.2988, 0.3132, 0.7038], ["B", 0.8792, 0.6074, 0.077], ["Mg", 0.2998, 0.8154, 0.1948], ["O", 0.9013, 0.5026, 0.1018], ["O", 0.8006, 0.3407, 0.1334], ["O", 0.2999, 0.4216, 0.9051], ["O", 0.7151, 0.202, 0.0286], ["B", 0.2793, 0.6485, 0.1007], ["O", 0.501, 0.0828, 0.2857], ["O", 0.5138, 0.1823, 0.6258], ["B", 0.5942, 0.3866, 0.2432], ["O", 0.6342, 0.9202, 0.4926], ["B", 0.7901, 0.8435, 0.7936], ["O", 0.5327, 0.7365, 0.7473], ["O", 0.4441, 0.4755, 0.0089], ["B", 0.1853, 0.8269, 0.034], ["O", 0.3087, 0.3658, 0.6147], ["O", 0.5223, 0.5305, 0.4479], ["O", 0.2658, 0.1391, 0.1832], ["O", 0.6032, 0.7413, 0.5663], ["B", 0.4474, 0.5992, 0.4048], ["O", 0.645, 0.1784, 0.4949], ["B", 0.7725, 0.5705, 0.9043], ["O", 0.3538, 0.3506, 0.2579], ["B", 0.6938, 0.4196, 0.5879], ["B", 0.5146, 0.4968, 0.0912], ["O", 0.332, 0.8371, 0.357], ["O", 0.6984, 0.465, 0.489], ["B", 0.4408, 0.1671, 0.7098], ["O", 0.1998, 0.0525, 0.6879], ["O", 0.1993, 0.329, 0.7754], ["O", 0.3454, 0.6187, 0.6134], ["O", 0.2677, 0.5499, 0.0448], ["O", 0.5515, 0.9044, 0.6582], ["O", 0.4479, 0.0629, 0.7461], ["O", 0.8165, 0.6403, 0.9877], ["O", 0.9206, 0.6878, 0.1404], ["O", 0.365, 0.2354, 0.7485], ["B", 0.047, 0.8639, 0.2807], ["B", 0.422, 0.7986, 0.4155], ["O", 0.7286, 0.0603, 0.7062], ["B", 0.2223, 0.8541, 0.3873], ["B", 0.6419, 0.2414, 0.9574], ["O", 0.1635, 0.8576, 0.2919], ["O", 0.5793, 0.2852, 0.2774], ["B", 0.4822, 0.1346, 0.9788], ["O", 0.2768, 0.7892, 0.7009], ["B", 0.9649, 0.8799, 0.729], ["O", 0.9834, 0.9091, 0.8332]]}, "structure_after_r2scan": {"lattice_angstrom": [[12.175, 0.18, 0.248], [0.18, 12.049, 0.072], [0.248, 0.072, 12.572]], "sites_fractional": [["B", 0.0908, 0.2924, 0.0289], ["B", 0.0983, 0.2965, 0.7471], ["O", 0.197, 0.4965, 0.2765], ["O", 0.6331, 0.4644, 0.3153], ["O", 0.8347, 0.8471, 0.1214], ["O", 0.6615, 0.5279, 0.9417], ["Mg", 0.216, 0.9161, 0.6193], ["B", 0.719, 0.5511, 0.7222], ["B", 0.7008, 0.4214, 0.9342], ["O", 0.3267, 0.577, 0.3845], ["O", 0.53, 0.598, 0.1263], ["B", 0.4436, 0.0168, 0.8448], ["O", 0.6447, 0.9438, 0.0937], ["Mg", 0.0278, 0.8247, 0.5057], ["O", 0.1608, 0.0296, 0.8581], ["O", 0.4608, 0.9183, 0.1659], ["B", 0.6056, 0.49, 0.4175], ["O", 0.0494, 0.8984, 0.6417], ["B", 0.556, 0.885, 0.1056], ["O", 0.5667, 0.7767, 0.065], ["O", 0.7587, 0.4544, 0.6683], ["O", 0.4502, 0.9047, 0.8389], ["O", 0.6163, 0.5818, 0.6969], ["B", 0.6247, 0.9252, 0.3917], ["O", 0.2429, 0.9307, 0.0721], ["O", 0.1948, 0.7421, 0.0687], ["O", 0.0056, 0.6709, 0.544], ["Mg", 0.7637, 0.9834, 0.1877], ["B", 0.2374, 0.3882, 0.2594], ["O", 0.157, 0.3168, 0.2275], ["O", 0.9865, 0.3022, 0.0684], ["Mg", 0.285, 0.4868, 0.5226], ["B", 0.5963, 0.2312, 0.561], ["O", 0.7805, 0.5994, 0.7962], ["O", 0.0155, 0.8373, 0.1827], ["B", 0.0902, 0.947, 0.881], ["Mg", 0.7306, 0.7971, 0.0199], ["B", 0.4892, 0.8476, 0.7511], ["B", 0.1717, 0.0904, 0.7606], ["Mg", 0.4223, 0.2222, 0.2287], ["O", 0.8119, 0.4329, 0.9023], ["O", 0.4736, 0.7067, 0.364], ["B", 0.5673, 0.6834, 0.6777], ["B", 0.534, 0.8364, 0.5573], ["O", 0.4341, 0.8394, 0.5028], ["B", 0.7663, 0.136, 0.7349], ["B", 0.3391, 0.4875, 0.9945], ["B", 0.2146, 0.3792, 0.8811], ["O", 0.5295, 0.8925, 0.337], ["B", 0.0645, 0.5845, 0.5307], ["O", 0.2884, 0.6584, 0.2144], ["Mg", 0.6499, 0.1478, 0.3315], ["O", 0.385, 0.7212, 0.0643], ["O", 0.4065, 0.0657, 0.9378], ["B", 0.2695, 0.5776, 0.2877], ["O", 0.1612, 0.2108, 0.0702], ["O", 0.872, 0.8555, 0.7128], ["O", 0.1271, 0.5013, 0.5169], ["O", 0.643, 0.3287, 0.9399], ["O", 0.7378, 0.8435, 0.8703], ["O", 0.7706, 0.1476, 0.2126], ["B", 0.4926, 0.9732, 0.2589], ["O", 0.1886, 0.8588, 0.4783], ["B", 0.7759, 0.2201, 0.1307], ["B", 0.927, 0.787, 0.143], ["Mg", 0.8668, 0.3662, 0.7655], ["B", 0.9015, 0.3761, 0.0951], ["B", 0.1936, 0.2207, 0.1799], ["O", 0.9794, 0.8604, 0.369], ["O", 0.6355, 0.3247, 0.6052], ["Mg", 0.6028, 0.0329, 0.6021], ["B", 0.4896, 0.6934, 0.0834], ["O", 0.1039, 0.8687, 0.9571], ["O", 0.5783, 0.1505, 0.9457], ["O", 0.7, 0.9801, 0.3361], ["O", 0.0169, 0.364, 0.7286], ["O", 0.125, 0.3545, 0.9429], ["O", 0.5633, 0.4056, 0.1495], ["B", 0.302, 0.6986, 0.6559], ["O", 0.1046, 0.1853, 0.7565], ["O", 0.8093, 0.219, 0.7722], ["O", 0.4265, 0.1861, 0.0745], ["Mg", 0.2882, 0.0831, 0.0633], ["B", 0.308, 0.3214, 0.7013], ["B", 0.8896, 0.5958, 0.0654], ["Mg", 0.3024, 0.8338, 0.1856], ["O", 0.9127, 0.4875, 0.0878], ["O", 0.8079, 0.3296, 0.1366], ["O", 0.3055, 0.4281, 0.9074], ["O", 0.7411, 0.1833, 0.0331], ["B", 0.2797, 0.6624, 0.0926], ["O", 0.4979, 0.0784, 0.2775], ["O", 0.5042, 0.1851, 0.614], ["B", 0.5882, 0.3833, 0.2541], ["O", 0.6208, 0.9057, 0.499], ["B", 0.8038, 0.8497, 0.7936], ["O", 0.5099, 0.7359, 0.7607], ["O", 0.4441, 0.4649, 0.0196], ["B", 0.1831, 0.8494, 0.0316], ["O", 0.3174, 0.3589, 0.606], ["O", 0.5005, 0.5283, 0.4439], ["O", 0.2638, 0.1426, 0.2118], ["O", 0.5803, 0.7286, 0.5802], ["B", 0.4364, 0.608, 0.395], ["O", 0.6451, 0.1631, 0.4899], ["B", 0.7731, 0.5598, 0.9051], ["O", 0.3428, 0.3604, 0.2657], ["B", 0.6892, 0.4197, 0.586], ["B", 0.512, 0.4906, 0.0989], ["O", 0.3373, 0.855, 0.3425], ["O", 0.6818, 0.4794, 0.4957], ["B", 0.4508, 0.1767, 0.7123], ["O", 0.2385, 0.0556, 0.6825], ["O", 0.2082, 0.3494, 0.7721], ["O", 0.327, 0.6074, 0.6137], ["O", 0.2677, 0.559, 0.0432], ["O", 0.5161, 0.9011, 0.6571], ["O", 0.4825, 0.0804, 0.7617], ["O", 0.8232, 0.6308, 0.9816], ["O", 0.9351, 0.6738, 0.1255], ["O", 0.3745, 0.2473, 0.7559], ["B", 0.0463, 0.8539, 0.2848], ["B", 0.4356, 0.8158, 0.3949], ["O", 0.7221, 0.053, 0.6974], ["B", 0.2271, 0.8604, 0.3783], ["B", 0.657, 0.2222, 0.9744], ["O", 0.1635, 0.862, 0.289], ["O", 0.568, 0.2815, 0.2912], ["B", 0.4748, 0.1423, 0.9892], ["O", 0.2764, 0.7904, 0.6981], ["B", 0.9802, 0.8996, 0.7248], ["O", 0.9947, 0.9368, 0.8242]]}, "run_times": ["r²SCAN and HSE06 on the channel's crystal in our DFT code (8 atoms): 52 s on 16 vCPUs (AMD EPYC).", "melt, quench and vibrations of the glass with PET-MAD, 6 runs (132 atoms): 3,527 to 3,620 s each on 4 vCPUs (AMD EPYC).", "r²SCAN relaxation of the glass in our DFT code, 6 runs (132 atoms): 134 to 739 s each on 16 vCPUs (AMD EPYC, Intel Xeon).", "levels of the glass in our DFT code, once with HSE06 and twice with dielectric-dependent PBE0, 6 runs (132 atoms): 233 to 580 s each on 16 vCPUs (AMD EPYC, Intel Xeon).", "melt and quench of the insulator on the channel with PET-MAD, 10 runs (292 atoms): 1,295 to 1,854 s each on 16 vCPUs (AMD EPYC, Intel Xeon).", "r²SCAN relaxation of the stack in our DFT code, 10 runs (292 atoms): 366 to 967 s each on 16 vCPUs (AMD EPYC, Intel Xeon)."]}